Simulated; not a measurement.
{"formula": "Sc2InSe4", "space_group": "Cmcm", "property": "surface energy and work function", "of": {"face": "(1 0 0)", "termination": "Sc2InSe4, with Sc2InSe4 at 1.91 Å beneath it as cut"}, "method": {"name": "r²SCAN on a slab", "program": "dft", "known_error": "In our r²SCAN tests, work functions were 0.2 eV too low on average and up to 0.7 (37 faces of 16 crystals), and five elements' mean surface energies within 21% of measurement; compounds' are untested."}, "notes": ["The surface stress is rough: in our test on one face of a metal, it went from 0.8 to 1.9 N/m with the mesh and the thickness.", "The cut breaks 9.2 Sc–Se (2.68 to 2.73 Å) and 6.9 In–Se (2.78 to 3.09 Å) bonds per nm², for the two new faces together.", "The slab is bare and stoichiometric. A learned potential (PET-OMat) chose its cut and starting positions, from which r²SCAN relaxed it, with its middle held. A reconstruction may have been missed, and no other thickness was tried."], "values": {"surface_energy_J_per_m2": 0.64, "work_function_eV": 4.65, "tensile_surface_stress_averaged_over_directions_N_per_m": 1.1, "outer_atoms_move_out_from_slab_middle_A": {"Se": {"least": -0.06, "greatest": 0.47}, "In": 0.3, "Sc": -0.31}}, "structure": {"cell": {"a": 3.829, "b": 12.826, "c": 13.564}, "sites": [["Sc", "8f", 0, 0.3645, 0.0648], ["In", "4c", 0, 0.1046, 0.25], ["Se", "4a", 0, 0, 0], ["Se", "4c", 0, 0.4477, 0.25], ["Se", "8f", 0, 0.272, 0.6141]], "relaxed_in": "r²SCAN", "starting_structure": "a calculated one from the Alexandria database", "slab": {"atoms": 84, "thickness_A": 11.5, "surface_cell": {"a": 12.83, "b": 13.56, "gamma": 90.0}}}, "ground_state": {"method": "r²SCAN", "program": "dft", "energy_above_hull_meV_per_atom": 111, "magnetic_order": "none"}, "run_times": {"this_property": ["The learned potential PET-OMat, first guess at the structure, which DFT may not use (14 atoms): 10 s on 4 vCPUs (AMD EPYC).", "The learned potential PET-OMat, screening and relaxations of candidate slabs, 3 runs (at most 112 atoms): from 91 s (1 face) to 7.2 min (13 faces) on 16 vCPUs (Intel Xeon), summing to 12 min.", "r²SCAN relaxation in a fixed cell, 4 runs (cell with vacuum): from 17 s (14 atoms, 60 k-points, 6 steps) to 7.1 min (84 atoms, 10 k-points, 8 steps) on 16 vCPUs, summing to 12 min.", "r²SCAN single point, 8 runs: from 18 s (28 atoms, 375 k-points) to 2.6 min (84 atoms, 24 k-points, cell with vacuum) on 16 vCPUs, summing to 9.6 min.", "Together these used 8.9 vCPU-hours.", "These runs were for 4 cuts of its faces together."]}}